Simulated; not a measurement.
{"formula": "NdHO", "space_group": "P4/nmm", "property": "electric field gradients and quadrupole couplings", "method": {"name": "r²SCAN", "program": "our DFT code", "known_error": "In our tests on 74 crystals, 83 quadrupole couplings of various elements lay typically 10% from the measured ones, and within 25% four times in five, though small ones can be far off."}, "notes": ["The gradients are for atoms at rest. Vzz is the tensor's principal value of largest size. A coupling is the size of eQVzz/h, for the isotope's tabulated quadrupole moment Q (Stone, IAEA, INDC(NDS)-0833, 2021). A site's number counts its element's sites in the structure's order.", "Our tests had no ²H. Where water or a CH₃, NH₃ or NH₄ group turns, a measured coupling is an average, and can be far smaller.", "Any hyperfine field from the 4f moments of Nd is left out.", "The remaining notes are on the crystal's structure and ground state.", "A real form can lie above another if it is made at high pressure or temperature. DFT can also misrank two forms, as r²SCAN puts rutile above anatase, and hcp Co above bcc.", "Nd is calculated as trivalent, with its 4f electrons held in the core, so their moment and levels are left out. Its PAW file is pslibrary's, regenerated with an added f projector that was set by agreement with VASP.", "The gap in r²SCAN is usually too narrow, but the 4f levels that are left out, above all Pr's and Tb's, can really lie inside a wide gap, and make the real one narrower still."], "caution": "The crystal's structure or ground state is in some doubt; see the notes after the results.", "structure": {"origin_choice": 2, "cell": {"a": 7.894, "c": 5.575}, "sites": [["Nd", "2a", 0.75, 0.25, 0], ["Nd", "2c", 0.25, 0.25, 0.0538], ["Nd", "4e", 0, 0, 0.5], ["O", "8i", 0.25, 0.5147, 0.2561], ["H", "8i", 0.25, 0.0206, 0.7529]], "relaxed_in": "r²SCAN", "starting_structure": "a calculated one from the Materials Project"}, "values": {"sites": {"Nd1": {"Vzz_1e21_V_per_m2": null}, "Nd2": {"Vzz_1e21_V_per_m2": null}, "Nd3": {"Vzz_1e21_V_per_m2": null}, "O": {"Vzz_1e21_V_per_m2": -0.61, "asymmetry": 0.43, "Vzz_axis": "at right angles to c", "isotope": "17O", "quadrupole_coupling_size_MHz": 0.375, "highest_NQR_line_MHz": 0.109}, "H": {"Vzz_1e21_V_per_m2": -0.093, "asymmetry": 0.32, "isotope": "2H", "quadrupole_coupling_size_MHz": 0.0064, "highest_NQR_line_MHz": 0.0053}}}, "ground_state": {"method": "r²SCAN", "program": "our DFT code", "energy_above_hull_meV_per_atom": 25, "magnetic_order_without_4f_moments": "none"}, "notes_on_the_results": {"notes": ["In 10²¹ V/m², Vzz comes out as −4.24 (asymmetry 0.00) at Nd1, +6.82 (asymmetry 0.00) at Nd2 and +20.1 (asymmetry 0.63) at Nd3. That isn't given as a value, since the 4f electrons are frozen as a round shell, which leaves out their own gradient.", "By Löwdin's projections, O's p orbital along the axis of Vzz holds 1.67 electrons, and the two across it 1.66 each on average. These counts move charge from anions to cations, so they compare only between sites with like neighbours, and to about 0.03 electron. In our tests an imbalance of under 0.2 electron followed the gradient poorly.", "The remaining notes are on the crystal's structure and ground state.", "The crystal lies 25 meV per atom above another structure of this formula, one from our own calculations in space group P-62m."]}, "run_times": {"this_property": ["Our DFT code, r²SCAN single point with electric field gradients (24 atoms, 175 k-points): 13 s on 4 vCPUs (AMD EPYC).", "Our DFT code, r²SCAN single point (24 atoms, 175 k-points): 25 s on 4 vCPUs (AMD EPYC).", "Together these used 2.5 vCPU-minutes."]}}